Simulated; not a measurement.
{"material": "rutile TiO₂ with 1 Ca for Ti and 1 O vacancy in 12 formula units, in the lowest arrangement found, stress-free", "wanted": "its energy against competing phases", "series": ["rutile TiO₂ with 1 M for Ti and 1 O vacancy in 12 formula units, in the lowest arrangement found, stress-free: M changes", "rutile TiO₂ with n times 1 Ca for Ti and 1 O vacancy, in the lowest arrangement found, stress-free: the share changes"], "method": "Plane-wave PAW DFT in VASP 6.6.1 (a patched build, r10), at 0 K and without spin, in a neutral periodic cell, Ti₁₁CaO₂₃. It has a cutoff of 600 eV, mostly the GW potentials, a correction for Pulay stress, and 8 k-points, moved a quarter of a step off Γ. The learned potential PET-MAD relaxed all 8 distinct arrangements of the added and missing atoms. It then searched for distortions from 178 shaken starts, and PBEsol relaxed its lowest 6 minima and went on from the lowest. The arrangements had two searches, of which the second and longer favoured symmetric ones, and replaced the first only if PBEsol put it 3 meV per formula unit lower. Each functional relaxed the atoms and the lattice itself, and went on downhill wherever a vibration at Γ was unstable, alone or with a strain, whose stiffness was taken from the learned potential. So only distortions with this cell's period were tried. Each other phase has its own search and relaxations, in a cell and on a k-mesh of its own. The α-PbO₂-type cell had no test of its vibrations in DFT. HSE06's energies are for the r²SCAN+rVV10 structures, as PBEsol's on a fine k-mesh plus the hybrid's change from it on a coarse one.", "definitions": "A formula unit is that of the undoped host, TiO₂, with its share of any added or missing atoms. Energies have no zero-point or thermal part, and no surfaces. A cell's framework is the bonds of the cations on Ti's sites, up to 1.3 times each one's mean length. The cell counts as its phase while it keeps most of the ideal framework's bonds, gains few others, and keeps roughly its shape, so it may be tilted, distorted, or rebuilt around a dopant. Coordinations are Hoppe's effective ones.", "known_errors": ["Against measurements, where the first method is judged by marks that were set beforehand.", "The enthalpy from undoped rutile to anatase, brookite and α-PbO₂-type TiO₂, in r²SCAN+rVV10, PBEsol, the LDA and HSE06: 3 changes are off by 169%, 287%, 240% and 305% of their mean size (mark 50%); the sign is right in 0, 0, 0 and 0 of 3 (mark 100%). That misses.", "Every method here puts undoped anatase, brookite and α-PbO₂-type TiO₂ below rutile, though all three are measured to lie above it.", "In four cases, finer k-meshes moved these energies by up to 1.5 meV per formula unit (6% of that difference), and HSE06's by up to 4 meV (1% of that one).", "A doped cell is one arrangement, and not an average over them. So the arrangement, and the cell's shape, can decide the sign of a change, and of a trend with the share.", "The learned potential slightly favours polar forms. Of the first 135 cells that were searched again from another seed, two ended lower, by 1 and 4 meV per formula unit. "], "the anatase phase's energy over the rutile one's, in meV per formula unit": {"r²SCAN+rVV10": -51.8, "PBEsol": -107.6, "LDA": -74.9, "HSE06": -149.3, "methods_agree_on_the_sign": "yes"}, "the α-PbO₂-type phase's energy over the rutile one's, in meV per formula unit": {"r²SCAN+rVV10": -47.2, "PBEsol": -45.8, "LDA": -47.9, "HSE06": -41.4, "methods_agree_on_the_sign": "yes"}, "changes": {"from": "rutile TiO₂, stress-free", "the anatase phase's energy over the rutile one's, in meV per formula unit": {"r²SCAN+rVV10": -47.5, "PBEsol": -44.8, "LDA": -40.3, "HSE06": -58.0, "methods_agree_on_the_sign": "yes"}, "the α-PbO₂-type phase's energy over the rutile one's, in meV per formula unit": {"r²SCAN+rVV10": -20.6, "PBEsol": -23.4, "LDA": -19.4, "HSE06": -35.2, "methods_agree_on_the_sign": "yes"}}, "each_phase_in_r²SCAN+rVV10": {"rutile": {"space_group": "Pm", "a_b_c_A": [4.617, 4.617, 2.966], "volume_per_formula_unit_A3": 31.61, "mean_bond_A_and_coordination": {"Ti": [1.937, 5.5], "Ca": [2.227, 4.7]}, "framework's_bonds": {"ideal": 69, "lost": 0, "new": 2}, "largest_shift_from_an_ideal_site_A": 0.84, "HSE06_gap_eV": 3.62}, "anatase": {"space_group": "Cm", "a_b_c_A": [3.764, 3.775, 9.912], "volume_per_formula_unit_A3": 35.21, "mean_bond_A_and_coordination": {"Ti": [1.929, 5.6], "Ca": [2.252, 5.5]}, "framework's_bonds": {"ideal": 69, "lost": 0, "new": 0}, "largest_shift_from_an_ideal_site_A": 0.67, "HSE06_gap_eV": 4.19}, "α-PbO₂-type": {"space_group": "P1", "a_b_c_A": [4.605, 5.523, 4.954], "volume_per_formula_unit_A3": 31.49, "mean_bond_A_and_coordination": {"Ti": [1.922, 5.2], "Ca": [2.296, 5.9]}, "framework's_bonds": {"ideal": 69, "lost": 0, "new": 2}, "largest_shift_from_an_ideal_site_A": 0.83, "HSE06_gap_eV": 4.08}}, "notes_on_the_results": {"doubts": ["The rutile cell is partly rebuilt, since its framework has 2 bonds that the ideal phase lacks.", "The α-PbO₂-type cell is partly rebuilt, since its framework has 2 bonds that the ideal phase lacks."]}, "run_times": ["a search with the learned potential PET-MAD, 3 runs (35 atoms): 125 to 231 s each on 16 vCPUs (AMD EPYC).", "a search with the learned potential PET-MAD, 3 runs (35 atoms): 287 to 335 s each on 32 vCPUs (AMD EPYC).", "PBEsol relaxation in VASP, 15 runs (35 atoms): 302 to 1,624 s each on 32 vCPUs (AMD EPYC, Intel Xeon).", "PBEsol forces on displaced atoms in VASP, 19 runs (35 atoms): 1,045 to 3,480 s each on 32 vCPUs (AMD EPYC, Intel Xeon).", "r²SCAN+rVV10 relaxation in VASP, 4 runs (35 atoms): 634 to 1,376 s each on 32 vCPUs (AMD EPYC, Intel Xeon).", "PBEsol permittivity and Born charges by perturbation theory in VASP, 3 runs (35 atoms): 974 to 2,745 s each on 32 vCPUs (AMD EPYC).", "r²SCAN+rVV10 forces on displaced atoms in VASP, 13 runs (35 atoms): 786 to 2,110 s each on 32 vCPUs (AMD EPYC, Intel Xeon).", "r²SCAN+rVV10 relaxation under constant forces in VASP, 6 runs (35 atoms): 564 to 1,440 s each on 32 vCPUs (AMD EPYC, Intel Xeon).", "r²SCAN+rVV10 levels on a fine mesh in VASP (35 atoms): 575 s on 32 vCPUs (AMD EPYC).", "PBEsol relaxation under constant forces in VASP, 2 runs (35 atoms): 603 to 1,231 s each on 32 vCPUs (AMD EPYC, Intel Xeon).", "PBEsol levels on a fine mesh in VASP, 4 runs (35 atoms): 400 to 453 s each on 32 vCPUs (AMD EPYC).", "LDA relaxation in VASP, 3 runs (35 atoms): 372 to 662 s each on 32 vCPUs (AMD EPYC).", "LDA forces on displaced atoms in VASP, 7 runs (35 atoms): 221 to 1,611 s each on 32 vCPUs (AMD EPYC, Intel Xeon).", "LDA permittivity and Born charges by perturbation theory in VASP (35 atoms): 1,269 s on 32 vCPUs (AMD EPYC).", "LDA relaxation under constant forces in VASP, 2 runs (35 atoms): 378 to 454 s each on 32 vCPUs (AMD EPYC, Intel Xeon).", "LDA levels on a fine mesh in VASP (35 atoms): 425 s on 32 vCPUs (AMD EPYC).", "HSE06 single point in VASP, 3 runs (35 atoms): 693 to 1,747 s each on 32 vCPUs (AMD EPYC, Intel Xeon).", "dielectric-dependent hybrid single point in VASP (35 atoms): 1,484 s on 32 vCPUs (AMD EPYC)."]}